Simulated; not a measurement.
{"formula": "CaSc2S4", "space_group": "Cmcm", "property": "electric field gradients and quadrupole couplings", "method": {"name": "r²SCAN", "program": "dft", "known_error": "In our tests on 74 crystals, 83 quadrupole couplings of various elements lay typically 10% from the measured ones, and within 25% four times in five, though small ones can be far off."}, "notes": ["The gradients are for atoms at rest. Vzz is the tensor's principal value of largest size. A coupling is the size of eQVzz/h, for the isotope's tabulated quadrupole moment Q (Stone, IAEA, INDC(NDS)-0833, 2021). A site's number counts its element's sites in the structure's order.", "The remaining notes are on the crystal's structure and ground state.", "The gap in r²SCAN is typically 20 to 30% too narrow, by our tests."], "structure": {"cell": {"a": 3.73, "b": 12.241, "c": 12.747}, "sites": [["Ca", "4c", 0, 0.1123, 0.25], ["Sc", "8f", 0, 0.3657, 0.069], ["S", "4a", 0, 0, 0], ["S", "4c", 0, 0.4468, 0.25], ["S", "8f", 0, 0.2704, 0.6138]], "relaxed_in": "r²SCAN", "starting_structure": "a calculated one from the Alexandria database"}, "values": {"sites": {"Ca": {"Vzz_1e21_V_per_m2": 2.77, "asymmetry": 0.28, "isotope": "43Ca", "quadrupole_coupling_size_MHz": 2.74, "highest_NQR_line_MHz": 0.582}, "Sc": {"Vzz_1e21_V_per_m2": -2.06, "asymmetry": 0.29, "Vzz_axis": "towards a neighbouring S", "isotope": "45Sc", "quadrupole_coupling_size_MHz": 11.0, "highest_NQR_line_MHz": 2.33}, "S1": {"Vzz_1e21_V_per_m2": -3.01, "asymmetry": 0.58, "isotope": "33S", "quadrupole_coupling_size_MHz": 5.05, "highest_NQR_line_MHz": 2.66}, "S2": {"Vzz_1e21_V_per_m2": -2.39, "asymmetry": 0.1, "isotope": "33S", "quadrupole_coupling_size_MHz": 4.02, "highest_NQR_line_MHz": 2.01}, "S3": {"Vzz_1e21_V_per_m2": -1.66, "asymmetry": 0.18, "isotope": "33S", "quadrupole_coupling_size_MHz": 2.79, "highest_NQR_line_MHz": 1.4}}}, "ground_state": {"method": "r²SCAN", "program": "dft", "energy_above_hull_meV_per_atom": 10, "magnetic_order": "none"}, "notes_on_the_results": {"notes": ["The remaining notes are on the crystal's structure and ground state.", "The crystal lies 10 meV per atom above another structure of this formula, a measured one (COD 2106988) in space group Pnma."]}, "run_times": {"this_property": ["r²SCAN single point with electric field gradients (14 atoms, 180 k-points): 13 s on 4 vCPUs (AMD EPYC)."]}}